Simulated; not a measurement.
{"formula": "CaIrSn5", "space_group": "P4/mmm", "property": "orbital make-up of the electronic states", "method": {"name": "r²SCAN, with Löwdin's projections of the states", "program": "our DFT code", "known_error": "In our tests on 61 crystals, our DFT code and VASP agreed within 0.05 eV on a centre and 1 point on a share nine times in ten, but another choice of orbitals often changes a share by 10 to 60% of itself, and typically moves a centre by 0.1 eV, or by 0.3 for an early metal's d and 0.7 for a metal's p."}, "notes": ["Our DFT code projects the states on free atoms' orbitals, made orthogonal by Löwdin's method, and our own script averages over energy, so counts and shares are approximate.", "A shell's centre is the mean energy of the middle 80% of its filled states, over all its element's atoms, and its marks are the means around their 10% and 90% points. Its count includes its share of the bonds, so a formally empty shell has one too.", "Energies are from the Fermi level, and states are counted down to −12 eV, or −17 for Sn 5s and Sn 5p. A shell may have gaps between its marks, so its centre is a mean and needn't be a level. Weight in a distant band can pull a mark far out, and the centre too.", "Densities of states are of both spins, and are converged to about 5%, except beside narrow peaks and in dips. Those at the Fermi level are averaged over about 0.1 eV, so beside a steep edge they take in its tail.", "The rest of the states lies in shells that aren't named, such as most elements' outer s, or in no orbital, as between the atoms. Most metals' empty p shells aren't projected on, so their neighbours' counts and shares take in part of that weight.", "The empty d shell of Ca is projected on for the shares, and not for the counts.", "The d shell of Ca is wide enough to take in part of the neighbours' states, so its weight at the Fermi level can be too high.", "These states are calculated without spin–orbit coupling, which would split Ir 5d and Sn 5p.", "The remaining notes are on the crystal's structure and ground state.", "r²SCAN puts grey tin, the reference for Sn, about 0.1 eV per atom too far below white tin, the metal (against the real difference in Mehl et al., arXiv:2010.07168). So a metal's formation energy can be about 0.1 eV too high for each Sn atom, as our fit to measured intermetallics also finds, with a wide scatter. That changes its energy above the hull only where elemental Sn is a competing phase."], "values": {"filled_shells": {"Ir 5d": {"electrons_per_atom": 8.2, "centre_eV": -3.14, "lower_mark_eV": -5.4, "upper_mark_eV": -1.3}, "Sn 5s": {"electrons_per_atom": 1.6, "centre_eV": -7.29, "lower_mark_eV": -10.2, "upper_mark_eV": -2.0}, "Sn 5p": {"electrons_per_atom": 2.6, "centre_eV": -3.5, "lower_mark_eV": -8.1, "upper_mark_eV": -0.8}}, "states_at_the_fermi_level_per_eV_per_atom": 0.32, "mean_states_per_eV_per_atom_in_ranges_from_the_fermi_level": {"−1.5 to 0 eV": 0.44, "−0.3 to 0 eV": 0.29, "0 to 0.3 eV": 0.37, "0 to 1.5 eV": 0.44}, "shares_at_the_fermi_level_percent": {"Sn 5p": 56, "Sn 5s": 17, "Ir 5d": 16, "Ca 3d": 5, "the rest": 5}, "states_at_the_fermi_level_per_eV_per_atom_of_its_element": {"Ca 3d": 0.11, "Ir 5d": 0.36, "Sn 5s": 0.077, "Sn 5p": 0.25}}, "structure": {"cell": {"a": 4.669, "c": 7.821}, "sites": [["Ca", "1a", 0, 0, 0], ["Ir", "1b", 0, 0, 0.5], ["Sn", "1c", 0.5, 0.5, 0], ["Sn", "4i", 0, 0.5, 0.3045]], "relaxed_in": "r²SCAN", "starting_structure": "a calculated one from the Alexandria database"}, "ground_state": {"method": "r²SCAN", "program": "our DFT code", "energy_above_hull_meV_per_atom": 107, "magnetic_order": "none"}, "notes_on_the_results": {"notes": ["Within 1.5 eV of the Fermi level the density of states, per eV and atom and averaged over about 0.1 eV, is highest (0.66) at −0.90 eV. Within 1.5 eV of the Fermi level it is lowest (0.28) at −0.10 eV."]}, "run_times": {"this_property": ["Our DFT code, r²SCAN single point with density of states, 2 runs (7 atoms, 320 k-points, 1,764-point k-mesh for the density of states): 33 to 46 s each on 4 vCPUs.", "Of these, the runs added for the analysis of the shells (methods run: r²SCAN) used 2.2 vCPU-minutes.", "Of these, the runs added for the analysis of the Fermi level (methods run: r²SCAN) used 3.1 vCPU-minutes.", "A calculation may also rest on runs that weren't added for it."]}}